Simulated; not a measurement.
{"material": "amorphous SiO₂/largely crystalline HfO₂ with an oxide layer of 75% Ta and 25% Sn", "family": "dipole layers between amorphous silica and largely crystalline hafnia", "design": {"dopant": "Ta", "codopant": "Sn", "share": 25}, "added_cations_1e14_per_cm2": {"Sn": 1.81, "Ta": 5.44}, "method": "Learned potentials made this structure. NEP89 quenched the two films, and PET-MAD relaxed them, and then, with every mass set to 25 u, melted the middle of the stack at 5000 K, held it at 3200 K for 4.5 ps, cooled it to 1400 K in 9 ps and then to 100 K, and relaxed it. r²SCAN at 500 eV (PAW, Γ point, dipole correction) then relaxed it for up to 12 steps, towards 0.12 eV/Å. Atoms tagged 0 stayed where the potentials put them, and those tagged 2 moved as one body. The undoped stacks' and crystalline oxides' values were calculated beforehand in the DFT code, with the same PAW files. A threshold shift is the vacuum step of a blank, which is the same stack with a layer of HfO₂, less this stack's.", "check_against_measurements": "This method missed its check: for six elements, differences between mean shifts were 0.32 V off, where 0.25 was allowed and predicting no change gives 0.44. That supports a large change's direction, and not its size. The other quantities are unchecked. No measured shift was compared for Sn.", "limits": "There is no silicon channel, gate metal or fixed charge, and the layer was put at the interface by hand. The potentials have no explicit long-range electrostatics. PET-MAD's energies favour large dipoles more than r²SCAN's do, so it probably exaggerates differences between layers. The slab's free faces can set its gap. The melt's height is fixed by an assumed volume for each oxide, which the added thickness mostly repeats.", "note": "This is one small glass. Its step scatters from glass to glass by 0.6 to 1.2 V, depending on the layer, so only the mean of many is a prediction. A state's shares are as the DFT code divides it among the atoms, and another division would give other shares.", "zero_of_the_shifts": "The blank only adds HfO₂ to HfO₂, which should shift nothing, yet its vacuum step lies 0.26 ± 0.05 V from that of the stack with no layer, for an unknown cause. So the zero of these shifts is unsure by about that much, and those from the blank were mostly more negative than the measured ones. This layer's mean shift is negative from the blank and positive from the stack with no layer, so the calculation doesn't show which way it moves a threshold.", "threshold_shift_of_all_cells_V": {"mean": -0.155, "standard_error": 0.073, "cells": 118, "mean_from_the_stack_with_no_layer": 0.145}, "r2SCAN": {"vacuum_step_hafnia_less_silica_eV": -2.635, "slab_gap_eV": 2.246, "highest_filled_state_shares": {"O": 0.95, "Si": 0.05, "Hf": 0.0, "Sn": 0.0, "Ta": 0.0}, "lowest_empty_state_shares": {"O": 0.53, "Si": 0.04, "Hf": 0.0, "Sn": 0.4, "Ta": 0.02}, "threshold_shift_V": 1.339, "largest_force_left_eV_per_angstrom": 0.102, "dopants": {"Sn": {"effective_coordination_number": 5.21, "oxygen_bond_angstrom": 2.033, "share_of_its_oxygens_on_Si": 0.27, "share_of_its_oxygens_on_Hf": 0.45}, "Ta": {"effective_coordination_number": 4.88, "oxygen_bond_angstrom": 1.928, "share_of_its_oxygens_on_Si": 0.24, "share_of_its_oxygens_on_Hf": 0.66}}, "Si_O_Si_bridges": 44, "oxygens_on_one_Si": 9, "O_O_bonds": 0}, "structure_from_the_learned_potentials": {"cell_angstrom": [10.5, 10.5, 30.0], "elements": "O O Si O O O O Si O O O Si O O O Si O Si Si O O O O O O O Si O Si Si O O O Si O O Si O Si O Si O O O O Si O O Si O Si O O O O Si O O Si O O Si Si O O Si Si O Si Si O O O O Hf O O O O O O O O O Hf Hf O Hf Hf O O Hf O Hf O O O Hf O Hf Hf O O O O O O Hf Hf O O O Hf Hf O O Hf O Hf O O Hf O O O Hf O O O O Hf Hf O Hf O O O Hf O O O O Hf Hf O O Sn O Ta O O Ta O Ta Ta Ta O O Ta O O O O O O O Sn O O O O", "tags": "100010011000011001001011001001101010111110011001111100111000010011110011221211122212221211122112112121212221221112121211222212211112221121112121111111111111111111111111111", "positions_angstrom": [[6.476, 9.034, 10.13], [10.329, 9.98, 5.676], [3.38, 1.358, 6.379], [6.757, 5.049, 8.573], [0.623, 9.636, 10.302], [6.169, 8.656, 5.876], [4.841, 9.188, 8.058], [3.707, 8.968, 12.018], [4.978, 5.173, 13.186], [3.032, 5.545, 5.451], [8.821, 7.913, 5.752], [7.364, 7.682, 6.419], [7.902, 3.769, 6.604], [6.288, 7.308, 12.519], [3.165, 1.89, 10.55], [0.332, 0.782, 6.494], [10.494, 8.426, 7.784], [4.239, 2.047, 9.34], [10.331, 9.633, 8.874], [9.469, 2.91, 8.6], [9.144, 5.089, 10.336], [4.723, 3.605, 9.2], [5.288, 5.746, 10.611], [5.424, 0.927, 9.539], [10.488, 4.592, 6.896], [1.016, 7.548, 5.485], [10.035, 3.832, 9.861], [3.54, 8.05, 6.113], [9.413, 3.357, 7.04], [5.059, 6.343, 12.088], [2.895, 7.054, 20.528], [0.295, 0.471, 8.098], [10.467, 2.923, 11.154], [10.304, 8.426, 6.154], [3.822, 7.359, 12.099], [1.853, 0.997, 6.059], [0.643, 9.113, 11.862], [7.957, 8.534, 13.91], [3.232, 2.29, 12.108], [6.697, 3.534, 10.966], [0.694, 3.83, 12.317], [9.912, 2.078, 6.172], [6.963, 6.157, 6.116], [2.808, 1.202, 13.249], [0.93, 4.536, 9.348], [3.625, 4.202, 6.217], [1.872, 6.428, 7.616], [0.051, 7.647, 11.819], [7.841, 8.387, 9.501], [3.978, 9.486, 10.521], [5.935, 4.48, 9.852], [2.18, 9.238, 12.387], [3.558, 1.579, 7.986], [3.666, 2.724, 5.528], [4.819, 2.398, 12.47], [5.198, 9.803, 9.516], [4.764, 9.784, 13.073], [4.324, 0.111, 5.912], [2.386, 6.914, 6.133], [5.187, 4.408, 6.585], [7.48, 7.823, 8.019], [7.525, 7.009, 13.509], [4.714, 9.126, 6.457], [2.556, 3.998, 7.441], [8.503, 7.381, 10.531], [9.577, 6.326, 11.456], [6.428, 2.647, 12.308], [2.31, 3.583, 12.346], [6.7, 4.818, 6.962], [1.29, 4.928, 7.852], [2.794, 7.636, 17.47], [8.765, 9.699, 9.239], [6.351, 5.721, 24.485], [1.101, 8.475, 22.724], [4.105, 3.614, 17.022], [1.093, 5.748, 22.533], [9.942, 4.502, 20.808], [4.883, 4.273, 18.808], [6.525, 9.013, 17.037], [4.605, 8.477, 22.712], [4.604, 0.502, 22.527], [6.352, 0.471, 24.48], [4.229, 5.11, 15.705], [2.849, 5.723, 24.478], [9.854, 9.595, 23.022], [8.1, 1.758, 24.117], [0.828, 5.221, 18.6], [8.1, 7.007, 24.114], [1.322, 0.639, 20.405], [2.859, 1.807, 20.732], [8.417, 0.395, 14.748], [4.601, 1.76, 24.111], [4.6, 3.226, 22.722], [4.47, 0.793, 20.37], [6.386, 4.828, 20.864], [9.851, 8.16, 24.549], [9.798, 7.064, 20.739], [7.917, 0.719, 20.452], [6.349, 8.162, 24.536], [4.458, 5.558, 20.364], [4.601, 7.012, 24.106], [2.815, 9.725, 20.888], [6.349, 2.912, 24.546], [4.403, 2.448, 15.293], [1.097, 3.223, 22.721], [9.848, 5.718, 24.485], [8.107, 8.472, 22.724], [9.485, 8.454, 19.268], [9.846, 4.342, 23.014], [9.848, 2.91, 24.542], [7.633, 7.476, 19.647], [8.606, 2.326, 19.561], [8.205, 5.743, 20.451], [2.848, 4.343, 23.014], [4.858, 7.293, 19.266], [2.854, 8.162, 24.535], [0.861, 7.116, 16.968], [9.854, 0.47, 24.493], [10.092, 3.592, 18.847], [0.651, 8.624, 15.611], [2.848, 2.911, 24.541], [2.854, 9.594, 23.01], [8.107, 0.496, 22.536], [4.602, 5.747, 22.529], [7.97, 9.94, 18.926], [1.099, 1.758, 24.113], [2.856, 0.47, 24.478], [8.205, 4.674, 18.736], [0.75, 1.156, 15.629], [6.276, 9.863, 20.871], [6.786, 3.243, 18.598], [6.351, 4.343, 23.016], [8.098, 3.219, 22.722], [1.098, 7.009, 24.113], [9.869, 10.149, 20.713], [6.146, 1.896, 20.11], [8.098, 5.746, 22.532], [1.108, 6.059, 20.424], [2.761, 4.634, 20.887], [1.866, 10.143, 18.635], [1.096, 0.5, 22.532], [7.049, 1.543, 17.482], [6.358, 9.595, 23.011], [2.113, 1.127, 17.307], [9.343, 10.091, 16.814], [9.712, 3.369, 16.831], [6.964, 10.154, 13.386], [9.552, 7.444, 17.615], [7.516, 0.032, 16.561], [1.024, 7.878, 19.193], [2.087, 3.2, 16.589], [10.281, 10.18, 15.012], [10.414, 9.983, 13.089], [0.537, 3.712, 15.612], [3.018, 8.421, 19.134], [5.86, 4.651, 14.843], [3.171, 0.012, 15.909], [7.117, 1.168, 12.165], [4.136, 0.765, 14.576], [0.736, 5.527, 15.711], [6.977, 6.162, 14.819], [8.637, 6.125, 12.817], [6.818, 3.352, 13.724], [6.22, 3.818, 16.648], [0.174, 3.341, 13.812], [4.483, 9.811, 18.926], [6.223, 8.733, 19.0], [0.806, 1.968, 18.885], [6.002, 0.24, 15.064], [0.38, 5.352, 12.066], [3.796, 1.839, 18.067]]}, "structure_after_r2SCAN": {"cell_angstrom": [10.5, 10.5, 30.0], "elements": "O O Si O O O O Si O O O Si O O O Si O Si Si O O O O O O O Si O Si Si O O O Si O O Si O Si O Si O O O O Si O O Si O Si O O O O Si O O Si O O Si Si O O Si Si O Si Si O O O O Hf O O O O O O O O O Hf Hf O Hf Hf O O Hf O Hf O O O Hf O Hf Hf O O O O O O Hf Hf O O O Hf Hf O O Hf O Hf O O Hf O O O Hf O O O O Hf Hf O Hf O O O Hf O O O O Hf Hf O O Sn O Ta O O Ta O Ta Ta Ta O O Ta O O O O O O O Sn O O O O", "tags": "100010011000011001001011001001101010111110011001111100111000010011110011221211122212221211122112112121212221221112121211222212211112221121112121111111111111111111111111111", "positions_angstrom": [[6.426, 9.072, 10.148], [10.329, 9.98, 5.676], [3.38, 1.358, 6.379], [6.757, 5.049, 8.573], [0.637, 9.611, 10.283], [6.169, 8.656, 5.876], [4.841, 9.188, 8.058], [3.539, 8.903, 11.905], [4.86, 5.153, 13.046], [3.032, 5.545, 5.451], [8.821, 7.913, 5.752], [7.364, 7.682, 6.419], [7.902, 3.769, 6.604], [6.129, 7.348, 12.515], [3.048, 1.978, 10.478], [0.332, 0.782, 6.494], [10.494, 8.426, 7.784], [4.197, 2.069, 9.337], [10.331, 9.633, 8.874], [9.469, 2.91, 8.6], [9.078, 5.069, 10.312], [4.723, 3.605, 9.2], [5.283, 5.796, 10.525], [5.349, 0.933, 9.609], [10.488, 4.592, 6.896], [1.016, 7.548, 5.485], [10.014, 3.849, 9.823], [3.54, 8.05, 6.113], [9.413, 3.357, 7.04], [4.956, 6.352, 11.988], [2.34, 6.988, 20.224], [0.295, 0.471, 8.098], [10.444, 2.889, 11.061], [10.304, 8.426, 6.154], [3.673, 7.3, 11.947], [1.853, 0.997, 6.059], [0.529, 9.054, 11.812], [7.803, 8.544, 13.894], [3.1, 2.306, 12.045], [6.632, 3.554, 10.989], [0.568, 3.774, 12.275], [9.912, 2.078, 6.172], [6.963, 6.157, 6.116], [2.616, 1.134, 13.065], [0.903, 4.584, 9.354], [3.625, 4.202, 6.217], [1.872, 6.428, 7.616], [-0.049, 7.588, 11.727], [7.786, 8.386, 9.51], [3.848, 9.461, 10.435], [5.923, 4.49, 9.834], [2.044, 9.151, 12.398], [3.558, 1.579, 7.986], [3.666, 2.724, 5.528], [4.681, 2.384, 12.43], [5.133, 9.812, 9.515], [4.588, 9.711, 12.955], [4.324, 0.111, 5.912], [2.386, 6.914, 6.133], [5.187, 4.408, 6.585], [7.48, 7.823, 8.019], [7.37, 7.012, 13.494], [4.714, 9.126, 6.457], [2.556, 3.998, 7.441], [8.34, 7.336, 10.557], [9.442, 6.286, 11.452], [6.291, 2.636, 12.288], [2.189, 3.585, 12.383], [6.7, 4.818, 6.962], [1.29, 4.928, 7.852], [2.348, 7.439, 17.179], [8.77, 9.666, 9.292], [5.805, 5.66, 24.162], [0.554, 8.414, 22.401], [3.685, 3.584, 16.743], [0.546, 5.687, 22.21], [9.424, 4.47, 20.511], [4.366, 4.233, 18.545], [6.057, 8.94, 16.756], [4.058, 8.416, 22.39], [4.057, 0.441, 22.205], [5.805, 0.41, 24.157], [3.92, 5.046, 15.462], [2.302, 5.662, 24.156], [9.307, 9.534, 22.699], [7.553, 1.697, 23.794], [0.343, 5.116, 18.306], [7.553, 6.946, 23.792], [0.763, 0.525, 20.096], [2.282, 1.711, 20.457], [8.123, 0.376, 14.701], [4.054, 1.699, 23.788], [4.053, 3.165, 22.399], [3.902, 0.774, 19.973], [5.872, 4.766, 20.537], [9.304, 8.099, 24.226], [9.271, 7.042, 20.331], [7.39, 0.642, 20.162], [5.802, 8.102, 24.214], [3.912, 5.496, 20.075], [4.054, 6.951, 23.783], [2.279, 9.643, 20.572], [5.802, 2.851, 24.223], [4.024, 2.283, 15.195], [0.55, 3.162, 22.399], [9.302, 5.657, 24.162], [7.56, 8.411, 22.401], [8.957, 8.398, 18.738], [9.3, 4.281, 22.692], [9.301, 2.849, 24.219], [7.122, 7.422, 19.241], [8.123, 2.274, 19.378], [7.696, 5.729, 20.127], [2.301, 4.282, 22.692], [4.333, 7.225, 19.012], [2.308, 8.101, 24.213], [0.402, 6.904, 16.683], [9.308, 0.409, 24.171], [9.59, 3.492, 18.58], [0.256, 8.459, 15.409], [2.302, 2.85, 24.219], [2.307, 9.534, 22.688], [7.56, 0.435, 22.214], [4.056, 5.686, 22.206], [7.411, 9.899, 18.597], [0.553, 1.698, 23.791], [2.309, 0.41, 24.156], [7.726, 4.604, 18.468], [0.356, 1.039, 15.502], [5.738, 9.77, 20.536], [6.284, 3.202, 18.44], [5.804, 4.283, 22.693], [7.551, 3.158, 22.399], [0.551, 6.948, 23.79], [9.317, 10.063, 20.394], [5.636, 1.833, 19.915], [7.552, 5.686, 22.21], [0.554, 6.011, 20.108], [2.219, 4.569, 20.577], [1.369, 10.053, 18.334], [0.55, 0.439, 22.21], [6.615, 1.497, 17.316], [5.811, 9.534, 22.688], [1.757, 1.047, 17.091], [8.978, 9.855, 16.75], [9.223, 3.242, 16.591], [6.719, 10.099, 13.263], [9.048, 7.171, 17.252], [7.138, -0.04, 16.464], [0.498, 7.803, 18.798], [1.692, 3.113, 16.412], [9.91, 10.04, 14.873], [10.206, 9.922, 12.974], [0.116, 3.518, 15.424], [2.49, 8.319, 18.799], [5.664, 4.664, 14.734], [2.801, -0.134, 15.746], [6.978, 1.161, 12.142], [3.829, 0.615, 14.453], [0.33, 5.332, 15.425], [6.783, 6.168, 14.792], [8.479, 6.122, 12.813], [6.659, 3.342, 13.717], [5.833, 3.763, 16.492], [-0.081, 3.101, 13.631], [3.942, 9.708, 18.581], [5.672, 8.657, 18.7], [0.308, 1.868, 18.591], [5.718, 0.207, 14.912], [0.204, 5.294, 12.135], [3.423, 1.752, 17.949]]}, "run_times": ["melt and quench of 2 cells with the learned potential PET-MAD, 64 runs (171 atoms): 2,475 to 5,397 s each on 4 vCPUs (AMD EPYC, Intel Xeon).", "r²SCAN relaxation, 128 runs (171 atoms): 139 to 2,448 s each on 16 vCPUs (AMD EPYC, Intel Xeon).", "HSE06 single point, 4 runs (171 atoms): 484 to 1,053 s each on 16 vCPUs (AMD EPYC, Intel Xeon)."]}